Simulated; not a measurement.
{"formula": "La5PtSb2", "space_group": "Pbam", "property": "Mössbauer parameters", "of": {"nucleus": "121Sb"}, "method": {"name": "r²SCAN+rVV10", "program": "dft", "known_error": "In our tests its isomer shifts missed 16 measured ones by 0.5 mm/s on average, and its quadrupole couplings missed 83 measured ones of various elements, three of them Sb's, by 10% in the median."}, "notes": ["The parameters are for atoms at rest. Velocities are for the γ ray of 37.13 keV. The coupling is eQVzz, for the ground level's tabulated quadrupole moment Q of −543 mb (Stone, IAEA, INDC(NDS)-0833, 2021).", "The isomer shift is against InSb, from the density at the nucleus by a straight line that is fitted to the measured shifts of 16 sites. In our tests that line put InSb itself at +0.47 mm/s, and not at zero. How well it ranks similar crystals hasn't been tested.", "Spin–orbit coupling is left out, which can move the gradients at and beside Pt and Sb. In our tests it moved some heavy elements' by next to nothing, and Bi's in Bi₂Se₃ by over half."], "caution": "The crystal's structure or ground state is in some doubt; see the notes after the results.", "values": {"sites": {"Sb": {"isomer_shift_mm_per_s": 1.47, "quadrupole_coupling_mm_per_s": 1.61, "Vzz_1e21_V_per_m2": -3.66, "asymmetry": 0.32, "Vzz_axis": "along c"}}}, "structure": {"cell": {"a": 8.366, "b": 12.817, "c": 4.713}, "sites": [["La", "2a", 0, 0, 0], ["La", "4g", 0.1408, 0.2943, 0], ["La", "4h", 0.1925, 0.5626, 0.5], ["Pt", "2c", 0, 0.5, 0], ["Sb", "4h", 0.078, 0.8265, 0.5]], "relaxed_in": "r²SCAN+rVV10", "starting_structure": "a calculated one from the Alexandria database"}, "ground_state": {"method": "r²SCAN+rVV10", "program": "dft", "energy_above_hull_meV_per_atom": 6, "magnetic_order": "none"}, "notes_on_the_results": {"notes": ["By Löwdin's projections, Sb's valence shell holds 1.51 s and 3.85 p electrons, of which the p orbital along the axis of Vzz holds 1.28 electrons, and the two across it 1.28 each on average. These counts move charge from anions to cations, so they compare only between sites with like neighbours, and to about 0.03 electron. In our tests an imbalance of under 0.2 electron followed the gradient poorly. In a few test crystals an s electron was worth about −19 mm/s of shift, and a p electron +1.", "The remaining notes are on the crystal's structure and ground state.", "The crystal lies 6 meV per atom above another structure of this formula, one built by analogy with a form of La₅RuSb₂, in space group Pnma."]}, "run_times": {"this_property": ["r²SCAN+rVV10 single point with electric field gradients, 2 runs (16 atoms): 23 s (180 k-points) and 39 s (384 k-points) on 16 vCPUs (AMD EPYC).", "r²SCAN+rVV10 single point (16 atoms, 180 k-points): 35 s on 16 vCPUs (AMD EPYC).", "Together these used 26 vCPU-minutes."]}}